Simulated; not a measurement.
{"formula": "Rh2MnSb", "space_group": "I4/mmm", "property": "Raman spectrum", "method": {"name": "harmonic modes at Γ, from force constants by displacements in r²SCAN", "program": "The DFT code, with our own scripts for the modes and their symmetries", "known_error": "In our tests on 8 metals, half of 23 measured Raman lines were met within 2.1%, but three were 13 to 15% off."}, "notes": ["The lines' areas aren't calculated.", "Scattering by magnons is left out.", "The k-points can move a metal's low modes far: in our tests a denser mesh raised one by half in one metal, and made a large imaginary one real in another.", "Wavevectors q are in the reciprocal axes of the conventional cell.", "The values leave out spin–orbit coupling.", "The remaining notes are on the crystal's structure and ground state.", "r²SCAN can give a metal moments that are too large, or that the real one lacks, and can choose the wrong order."], "caution": "Some of these results are doubtful; see the notes after them.", "values": {"lines_allowed_by_symmetry": 2, "strongest_line_cm-1": null, "strongest_line_percent_of_area": null, "strongest_line_efficiency_1e-9_per_cm_per_sr": null, "total_efficiency_1e-9_per_cm_per_sr": null, "lines": [{"frequency_cm-1": 86, "symmetry": "B1g", "kinetic_energy_and_motion": "Rh 100%"}, {"frequency_cm-1": 185, "symmetry": "Eg", "kinetic_energy_and_motion": "Rh 100%"}], "optical_modes_by_where_symmetry_allows_them": {"Raman": "B1g + Eg", "infrared": "2A2u + 2Eu"}}, "structure": {"cell": {"a": 4.158, "c": 7.078}, "sites": [["Rh", "4d", 0, 0.5, 0.25], ["Mn", "2a", 0, 0, 0], ["Sb", "2b", 0, 0, 0.5]], "relaxed_in": "r²SCAN", "starting_structure": "a calculated one from the Materials Cloud three-dimensional crystals database, as copied in the data set Massive Atomic Diversity"}, "ground_state": {"method": "r²SCAN", "program": "dft", "energy_above_hull_meV_per_atom": 29, "magnetic_order": "ferromagnetic"}, "notes_on_the_results": {"notes": ["In r²SCAN the crystal has no gap, so any laser would be in resonance.", "Its harmonic spectrum, by frozen waves, has a mode of 18i cm⁻¹ at q = (1/2, 1/2, 0), so the crystal may distort at 0 K, and all of this is for the undistorted structure. r²SCAN can invent an imaginary mode in a magnetic metal: in our test it gave a stable ferromagnet (hcp Co) a large one, in two programs."]}, "run_times": {"this_property": ["r²SCAN finite-difference Γ-point phonons with their ground state (4 atoms, 3,456 k-points, spin-polarised): 4.2 min on 16 vCPUs (AMD EPYC)."]}}